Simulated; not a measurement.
{"formula": "RbPbCuBr4", "space_group": "P2_1/m", "property": "orbital make-up of the electronic states", "method": {"name": "r²SCAN+rVV10, with Löwdin's projections of the states", "program": "our DFT code", "known_error": "In our tests on 61 crystals, our DFT code and VASP agreed within 0.05 eV on a centre and 1 point on a share nine times in ten, but another choice of orbitals often changes a share by 10 to 60% of itself, and typically moves a centre by 0.1 eV, or by 0.3 for an early metal's d and 0.7 for a metal's p."}, "notes": ["Our DFT code projects the states on free atoms' orbitals, made orthogonal by Löwdin's method, and our own script averages over energy, so counts and shares are approximate.", "A shell's centre is the mean energy of the middle 80% of its filled states, over all its element's atoms, and its marks are the means around their 10% and 90% points. Its count includes its share of the bonds, so a formally empty shell has one too.", "Energies are from the valence-band top, and states are counted down to −12 eV, or −17 for Rb 4p, Pb 6s, Pb 6p and Br 4p. A shell may have gaps between its marks, so its centre is a mean and needn't be a level. Weight in a distant band can pull a mark far out, and the centre too.", "The shares of the highest filled and the lowest empty state are means over any states that are degenerate with them. Those within 0.3 eV can differ, since a flatter band nearby can outweigh that state.", "The rest of the states lies in shells that aren't named, such as most elements' outer s, or in no orbital, as between the atoms. Most metals' empty p shells aren't projected on, so their neighbours' counts and shares take in part of that weight.", "These states are calculated without spin–orbit coupling, which would split Br 4p, Pb 6p and Rb 4p.", "The remaining notes are on the crystal's structure and ground state.", "r²SCAN binds monovalent Cu in halides too weakly against divalent Cu and the metal, by 0.3 to 0.5 eV for each Cu atom in our tests against measurement. So it makes the real CuCl, CuBr and CuI unstable, and halides with less Cu too stable.", "r²SCAN+rVV10 puts Cu's and Ag's filled d levels too high, so such a compound's gap is typically 1 to 2 eV too narrow, and can close.", "With spin–orbit coupling a gap in r²SCAN+rVV10 is usually too narrow, so it needn't be nearer the real one than the gap without."], "structure": {"cell": {"a": 6.613, "b": 7.28, "c": 9.432, "beta": 111.01}, "sites": [["Rb", "2e", 0.2697, 0.25, 0.4463], ["Pb", "2e", 0.2664, 0.25, 0.9441], ["Cu", "2e", 0.7377, 0.25, 0.8209], ["Br", "2e", 0.889, 0.25, 0.6262], ["Br", "2e", 0.9314, 0.25, 0.0896], ["Br", "4f", 0.4768, 0.5086, 0.7773]], "relaxed_in": "r²SCAN+rVV10", "starting_structure": "a calculated one from the Alexandria database"}, "values": {"filled_shells": {"Rb 4p": {"electrons_per_atom": 6.0, "centre_eV": -10.89, "lower_mark_eV": -10.9, "upper_mark_eV": -10.9}, "Pb 6s": {"electrons_per_atom": 2.0, "centre_eV": -7.8, "lower_mark_eV": -8.6, "upper_mark_eV": -2.2}, "Pb 6p": {"electrons_per_atom": 1.4, "centre_eV": null, "lower_mark_eV": null, "upper_mark_eV": -2.4}, "Cu 3d": {"electrons_per_atom": 9.8, "centre_eV": -0.76, "lower_mark_eV": -3.0, "upper_mark_eV": -0.2}, "Br 4p": {"electrons_per_atom": 5.5, "centre_eV": -3.08, "lower_mark_eV": -4.5, "upper_mark_eV": -1.4}}, "shares_within_0.3_eV_of_the_valence_band_top_percent": {"Cu 3d": 71, "Br 4p": 26, "Pb 6p": 1, "the rest": 2}, "shares_within_0.3_eV_of_the_conduction_band_bottom_percent": {"Pb 6p": 74, "Br 4p": 14, "Cu 3d": 1, "the rest": 11}, "shares_of_the_highest_filled_state_percent": {"Cu 3d": 67, "Br 4p": 32, "the rest": 1}, "shares_of_the_lowest_empty_state_percent": {"Pb 6p": 76, "Br 4p": 12, "Cu 3d": 1, "the rest": 11}}, "ground_state": {"method": "r²SCAN+rVV10", "program": "our DFT code", "energy_above_hull_meV_per_atom": 25, "magnetic_order": "none"}, "notes_on_the_results": {"notes": ["Part of Pb 6p lies far down, among the s bands, which pull its lower mark down to −14.5 eV, and can pull its centre too, which comes out at −4.85 eV, so neither is given as a value.", "The highest energy at which Rb 4p holds most of the states is −10.81 eV, and the next band begins 2.20 eV above that."]}, "run_times": {"this_property": ["Our DFT code, r²SCAN+rVV10 single point with density of states (14 atoms, 48 k-points, 504-point k-mesh for the density of states): 59 s on 16 vCPUs (Intel Xeon)."]}}